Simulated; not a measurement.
{"formula": "FeO", "space_group": "P2_1/m", "property": "the elastic constants, and the bulk, shear and Young's moduli", "method": {"name": "small strains, starting from the crystal as relaxed in BEEF-vdW", "program": "VASP 6.6.1", "run_in": "BEEF-vdW", "as_run": ["VASP strained the relaxed crystal, in BEEF-vdW."], "in_general": "The cell is strained slightly along each independent direction, its atoms are relaxed, and the elastic constants are read from the stresses, in the ground state's own method and magnetic order. The moduli are Hill's means for a dense polycrystal at 0 K. They say how a perfect crystal gives at first, and nothing of when it yields or breaks. Our DFT code, VASP or ABINIT gives the forces and stresses, and our own scripts fit the constants to them. Outside our DFT code they also relax the atoms, and they correct VASP's stress for its cutoff.", "caveats": ["The ground state's runs didn't search the filling of the open d or f shell, so a state of lower energy, perhaps with a gap, may have been missed.", "Real wüstite lacks some of its Fe. This is ideal FeO, starting from the slightly rhombohedral cell that was measured at 10 K."]}, "notes": ["VASP strained the relaxed crystal, in BEEF-vdW."], "values": {"bulk_modulus_in_GPa": null, "shear_modulus_in_GPa": null, "Young's_modulus_in_GPa": null}, "structure": {"cell": {"a": 3.054, "b": 2.981, "c": 4.423, "beta": 95.77}, "sites": [["Fe", "2e", 0.2024, 0.25, 0.2152], ["O", "2e", 0.2823, 0.25, 0.7278]], "relaxed_in": "BEEF-vdW", "starting_structure": "a measured one from the Crystallography Open Database"}, "notes_on_the_results": {"notes": ["Stiffness: no result. A strained cell's calculation didn't finish."]}, "run_times": {"this_calculation": ["The learned potential PET-OMat, finite-difference Hessian to precondition DFT's relaxation, 6 runs (8 atoms): 7 s each on 4 vCPUs (AMD EPYC), summing to 42 s.", "VASP, BEEF-vdW relaxation in a fixed cell for the elastic constants, 5 runs (8 atoms, 3,872 k-points, spin-polarised): from 84 min (3 steps) to 5.7 h (5 steps) on 16 vCPUs, summing to 13 h.", "VASP, BEEF-vdW relaxation in a fixed cell for the elastic constants, unfinished (8 atoms, 3,872 k-points, spin-polarised): 8.3 h on 16 vCPUs (AMD EPYC).", "Together these used 341 vCPU-hours."]}}